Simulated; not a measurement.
{"material": "amorphous SiO₂/largely crystalline HfO₂ with an oxide layer of U, at 10.9×10¹⁴ cations/cm²", "family": "thinner and thicker dipole layers between amorphous silica and largely crystalline hafnia", "design": {"dopant": "U", "codopant": null, "share": 50, "cations": 12}, "added_cations_1e14_per_cm2": {"U": 10.88}, "method": "Learned potentials made this structure. NEP89 quenched the two films, and PET-MAD relaxed them, and then, with every mass set to 25 u, melted the middle of the stack at 5000 K, held it at 3200 K for 4.5 ps, cooled it to 1400 K in 9 ps and then to 100 K, and relaxed it. r²SCAN at 500 eV (PAW, Γ point, dipole correction) then relaxed it for up to 12 steps, towards 0.12 eV/Å. Atoms tagged 0 stayed where the potentials put them, and those tagged 2 moved as one body. The undoped stacks' and crystalline oxides' values were calculated beforehand in the DFT code, with the same PAW files. A threshold shift is the vacuum step of a blank, which is the same stack with a layer of HfO₂, less this stack's. The blank's layer has as many cations as this one. What HSE06 adds to the blank is taken from a blank with eight. No cell was tested for whether bonds still join the silica to the hafnia.", "check_against_measurements": "At this dose the method failed its check. With La, Al and Y, mean shifts from the blank were 0.37 V off, where predicting no shift gives 0.29, though the three came out in the measured order. From the stack with no layer, which wasn't the check's zero, they were 0.20 V off. The measured values were interpolated or scaled from other doses, and the other elements and quantities are unchecked at this one. No measured shift was compared for U.", "limits": "There is no silicon channel, gate metal or fixed charge, and the layer was put at the interface by hand. The potentials have no explicit long-range electrostatics. PET-MAD's energies favour large dipoles more than r²SCAN's do, so it probably exaggerates differences between layers. The slab's free faces can set its gap. The melt's height is fixed by an assumed volume for each oxide, which the added thickness mostly repeats.", "note": "This is one small glass. Its step scatters from glass to glass by 0.6 to 1.2 V, depending on the layer, so only the mean of many is a prediction. A state's shares are as the DFT code divides it among the atoms, and another division would give other shares.", "zero_of_the_shifts": "The blank only adds HfO₂ to HfO₂, which should shift nothing, yet its vacuum step lies 0.41 ± 0.05 V from that of the stack with no layer, for an unknown cause. So the zero of these shifts is unsure by about that much, and those from the blank were mostly more negative than the measured ones. This layer's mean shift is negative from the blank and positive from the stack with no layer, so the calculation doesn't show which way it moves a threshold.", "threshold_shift_of_all_cells_V": {"mean": -0.301, "standard_error": 0.068, "cells": 117, "mean_from_the_stack_with_no_layer": 0.096}, "r2SCAN": {"vacuum_step_hafnia_less_silica_eV": -0.417, "slab_gap_eV": 0.982, "highest_filled_state_shares": {"O": 0.95, "Si": 0.0, "Hf": 0.05, "U": 0.0}, "lowest_empty_state_shares": {"O": 0.09, "Si": 0.0, "Hf": 0.0, "U": 0.91}, "threshold_shift_V": -1.712, "largest_force_left_eV_per_angstrom": 0.115, "dopants": {"U": {"effective_coordination_number": 4.48, "oxygen_bond_angstrom": 2.007, "share_of_its_oxygens_on_Si": 0.21, "share_of_its_oxygens_on_Hf": 0.38}}, "Si_O_Si_bridges": 43, "oxygens_on_one_Si": 10, "O_O_bonds": 0}, "structure_from_the_learned_potentials": {"cell_angstrom": [10.5, 10.5, 33.0], "elements": "O Si O O O O O O O O O O O Si Si Si O O Si Si O O O O Si Si O Si Si O Si O Si O O O O Si O Si Si O O O Si O O O O O Si O O O O O O O Si O Si O Si O O Si Si Si Si O O O O Hf O O O Hf O O O Hf O O Hf O O Hf Hf O O Hf O O O O Hf O O O O Hf Hf O Hf O Hf Hf O Hf O O O Hf O O Hf O O Hf O O O Hf Hf O Hf O O O O Hf Hf O O Hf O O O O O Hf O O U O O O O O U U O O O O O O O U O O O O O U O U O U O U O O O O U O O O O O U O O U O O O O O U", "tags": "100110001110111100110010000011100110110001111101011010011110000111001100121121222111221122211111122121222221211212221121221121112212211221112221111111111111111111111111111111111111111111111111", "positions_angstrom": [[4.347, 6.599, 12.106], [8.002, 7.991, 6.188], [7.133, 3.147, 7.559], [7.944, 6.564, 9.634], [0.477, 4.83, 10.422], [8.863, 3.274, 5.651], [6.727, 7.056, 5.801], [1.797, 2.548, 8.638], [8.082, 5.379, 15.335], [0.954, 2.349, 19.624], [1.984, 6.722, 10.853], [3.029, 1.208, 6.724], [9.058, 0.485, 13.88], [5.658, 10.493, 12.137], [7.871, 6.156, 13.908], [3.104, 3.622, 11.99], [7.755, 9.486, 5.526], [6.931, 1.698, 5.302], [5.389, 5.356, 12.071], [3.103, 7.531, 11.658], [6.109, 5.636, 7.934], [7.339, 0.576, 7.662], [0.449, 2.221, 10.703], [2.779, 5.827, 8.539], [5.842, 5.8, 6.347], [6.678, 1.872, 8.429], [9.803, 2.257, 8.107], [6.895, 0.259, 6.104], [4.718, 9.107, 9.679], [7.599, 7.671, 14.396], [1.299, 1.358, 11.845], [10.271, 7.116, 8.319], [10.006, 3.238, 6.788], [3.877, 0.109, 15.91], [4.61, 3.977, 12.476], [5.298, 10.439, 6.106], [5.902, 5.3, 10.532], [7.796, 1.764, 11.314], [10.113, 4.796, 7.234], [2.876, 5.554, 6.94], [8.895, 7.682, 8.977], [7.124, 2.148, 9.905], [8.568, 3.099, 11.804], [5.541, 10.228, 10.514], [6.528, 8.864, 14.294], [6.343, 0.181, 20.991], [8.03, 8.326, 7.772], [3.019, 4.251, 10.494], [1.516, 6.285, 6.355], [6.564, 1.343, 12.276], [10.054, 10.117, 10.511], [4.183, 9.732, 8.271], [8.819, 0.528, 11.023], [0.881, 2.665, 6.139], [4.234, 6.1, 6.216], [9.436, 8.677, 10.151], [4.275, 10.48, 12.978], [3.5, 8.728, 10.658], [2.006, 5.388, 9.961], [3.01, 3.944, 6.746], [10.464, 6.344, 6.895], [6.355, 4.455, 5.532], [4.367, 0.51, 7.309], [9.847, 3.729, 14.104], [0.27, 0.202, 9.15], [6.351, 6.324, 9.378], [2.219, 2.569, 7.058], [7.271, 3.165, 5.946], [0.446, 1.811, 9.131], [5.579, 7.756, 9.415], [9.401, 7.14, 5.889], [5.075, 1.674, 8.212], [0.79, 5.571, 15.438], [9.137, 10.172, 27.27], [3.631, 2.237, 24.004], [0.349, 6.99, 24.063], [5.636, 8.708, 25.877], [0.396, 3.419, 21.504], [2.136, 0.931, 25.69], [2.137, 3.457, 25.878], [7.387, 0.965, 27.646], [5.471, 10.198, 22.872], [3.85, 7.399, 24.14], [9.864, 8.435, 16.114], [7.386, 7.59, 26.167], [3.885, 6.216, 27.638], [0.255, 7.747, 19.611], [9.566, 6.15, 20.093], [2.137, 10.174, 27.272], [3.888, 9.024, 27.698], [9.135, 0.926, 25.687], [7.593, 3.482, 22.464], [9.252, 2.21, 21.938], [2.301, 7.696, 15.77], [9.359, 6.253, 17.982], [3.289, 1.322, 18.271], [5.635, 6.63, 23.465], [3.887, 0.966, 27.642], [2.137, 8.706, 25.879], [5.52, 8.371, 22.418], [5.637, 6.182, 25.685], [3.83, 3.419, 22.373], [3.886, 2.341, 26.171], [9.136, 3.452, 25.882], [5.637, 4.925, 27.267], [7.384, 3.776, 27.697], [3.885, 7.592, 26.168], [0.43, 8.745, 21.407], [7.386, 9.024, 27.693], [2.241, 6.333, 23.459], [1.735, 4.544, 22.558], [0.388, 3.773, 27.697], [0.483, 1.911, 24.044], [5.638, 10.175, 27.27], [9.138, 8.703, 25.879], [0.384, 6.214, 27.647], [9.059, 0.725, 23.397], [7.269, 5.109, 23.522], [9.14, 6.175, 25.686], [2.454, 4.713, 19.078], [2.131, 6.18, 25.688], [3.887, 3.775, 27.696], [7.735, 2.333, 24.014], [8.982, 6.339, 23.516], [0.386, 7.586, 26.172], [6.295, 5.573, 17.652], [2.732, 1.285, 20.223], [6.583, 5.585, 13.105], [0.387, 9.023, 27.698], [7.386, 6.217, 27.638], [0.629, 4.892, 20.032], [2.136, 4.924, 27.27], [7.385, 2.338, 26.172], [9.022, 9.322, 18.714], [5.745, 3.125, 21.902], [0.387, 2.338, 26.171], [5.636, 3.458, 25.876], [3.628, 10.023, 23.916], [2.798, 2.006, 11.817], [1.073, 9.995, 17.677], [5.639, 0.932, 25.69], [9.137, 4.923, 27.27], [0.384, 0.963, 27.642], [9.151, 5.961, 12.91], [7.618, 9.792, 19.928], [3.919, 0.69, 21.691], [6.563, 9.28, 12.727], [0.909, 1.919, 16.301], [3.389, 3.389, 20.296], [5.852, 5.969, 21.429], [10.158, 1.341, 14.97], [6.982, 1.215, 16.681], [4.122, 5.156, 23.208], [7.46, 7.513, 24.068], [9.154, 0.621, 16.761], [2.742, 4.081, 17.243], [0.659, 2.017, 13.141], [2.454, 8.041, 13.037], [3.009, 3.098, 14.874], [0.45, 7.577, 17.215], [1.535, 10.376, 14.574], [3.923, 5.992, 19.341], [7.882, 5.023, 19.737], [1.92, 7.618, 21.996], [1.334, 10.31, 20.373], [10.261, 4.216, 12.364], [7.332, 10.341, 23.522], [8.175, 4.474, 17.184], [6.442, 0.046, 18.13], [10.422, 0.655, 18.56], [0.829, 10.313, 11.582], [2.142, 0.689, 23.571], [5.22, 2.397, 16.426], [9.383, 4.789, 22.05], [8.891, 1.298, 19.381], [6.947, 7.804, 19.66], [5.966, 5.894, 19.559], [4.981, 8.36, 14.614], [1.92, 2.114, 21.968], [1.706, 6.391, 17.934], [0.445, 9.981, 23.208], [6.806, 10.11, 15.291], [2.58, 5.497, 15.265], [9.084, 9.983, 21.442], [9.768, 3.586, 17.361], [3.182, 9.34, 14.513], [7.217, 2.905, 18.033], [1.982, 4.461, 12.882], [4.329, 5.599, 15.163], [9.346, 7.345, 21.744], [7.87, 2.469, 15.533], [3.238, 2.081, 16.447]]}, "structure_after_r2SCAN": {"cell_angstrom": [10.5, 10.5, 33.0], "elements": "O Si O O O O O O O O O O O Si Si Si O O Si Si O O O O Si Si O Si Si O Si O Si O O O O Si O Si Si O O O Si O O O O O Si O O O O O O O Si O Si O Si O O Si Si Si Si O O O O Hf O O O Hf O O O Hf O O Hf O O Hf Hf O O Hf O O O O Hf O O O O Hf Hf O Hf O Hf Hf O Hf O O O Hf O O Hf O O Hf O O O Hf Hf O Hf O O O O Hf Hf O O Hf O O O O O Hf O O U O O O O O U U O O O O O O O U O O O O O U O U O U O U O O O O U O O O O O U O O U O O O O O U", "tags": "100110001110111100110010000011100110110001111101011010011110000111001100121121222111221122211111122121222221211212221121221121112212211221112221111111111111111111111111111111111111111111111111", "positions_angstrom": [[4.371, 6.58, 12.125], [8.002, 7.991, 6.188], [7.133, 3.147, 7.559], [7.95, 6.56, 9.631], [0.513, 4.78, 10.403], [8.863, 3.274, 5.651], [6.727, 7.056, 5.801], [1.797, 2.548, 8.638], [8.114, 5.158, 15.326], [1.15, 2.09, 19.708], [2.011, 6.65, 10.894], [3.029, 1.208, 6.724], [9.358, 0.19, 13.937], [5.756, 10.378, 12.163], [7.92, 5.996, 13.941], [3.162, 3.555, 11.965], [7.755, 9.486, 5.526], [6.931, 1.698, 5.302], [5.413, 5.332, 12.075], [3.132, 7.501, 11.639], [6.109, 5.636, 7.934], [7.339, 0.576, 7.662], [0.492, 2.186, 10.698], [2.779, 5.827, 8.539], [5.842, 5.8, 6.347], [6.678, 1.872, 8.429], [9.803, 2.257, 8.107], [6.895, 0.259, 6.104], [4.729, 9.082, 9.663], [7.74, 7.529, 14.421], [1.356, 1.297, 11.812], [10.271, 7.116, 8.319], [10.006, 3.238, 6.788], [3.976, -0.299, 16.016], [4.653, 3.937, 12.464], [5.298, 10.439, 6.106], [5.917, 5.291, 10.536], [7.828, 1.714, 11.316], [10.113, 4.796, 7.234], [2.876, 5.554, 6.94], [8.895, 7.682, 8.977], [7.133, 2.121, 9.918], [8.628, 3.01, 11.869], [5.572, 10.154, 10.545], [6.65, 8.698, 14.277], [6.635, -0.182, 20.962], [8.03, 8.326, 7.772], [3.063, 4.208, 10.482], [1.516, 6.285, 6.355], [6.634, 1.244, 12.303], [10.089, 10.088, 10.49], [4.183, 9.732, 8.271], [8.862, 0.5, 11.012], [0.881, 2.665, 6.139], [4.234, 6.1, 6.216], [9.449, 8.658, 10.154], [4.395, 10.338, 13.047], [3.496, 8.681, 10.614], [2.032, 5.34, 9.962], [3.01, 3.944, 6.746], [10.464, 6.344, 6.895], [6.355, 4.455, 5.532], [4.367, 0.51, 7.309], [10.051, 3.724, 14.128], [0.281, 0.187, 9.122], [6.363, 6.313, 9.375], [2.219, 2.569, 7.058], [7.271, 3.165, 5.946], [0.451, 1.797, 9.117], [5.586, 7.738, 9.39], [9.401, 7.14, 5.889], [5.075, 1.674, 8.212], [0.918, 5.283, 15.811], [9.456, 9.931, 27.384], [3.9, 2.015, 24.074], [0.676, 6.768, 24.176], [5.955, 8.468, 25.991], [0.652, 3.226, 21.568], [2.456, 0.691, 25.804], [2.456, 3.216, 25.993], [7.706, 0.725, 27.76], [5.76, 9.877, 22.853], [4.179, 7.138, 24.243], [10.123, 8.049, 16.193], [7.705, 7.349, 26.281], [4.204, 5.975, 27.752], [0.584, 7.43, 19.667], [9.719, 5.955, 20.207], [2.456, 9.933, 27.386], [4.207, 8.783, 27.812], [9.454, 0.685, 25.801], [7.863, 3.263, 22.598], [9.542, 1.994, 22.07], [2.431, 7.467, 15.727], [9.671, 5.981, 18.011], [3.461, 1.072, 18.318], [5.958, 6.355, 23.59], [4.206, 0.725, 27.756], [2.456, 8.466, 25.993], [5.823, 8.041, 22.428], [5.956, 5.942, 25.799], [4.11, 3.182, 22.429], [4.206, 2.1, 26.285], [9.456, 3.211, 25.996], [5.956, 4.684, 27.381], [7.703, 3.535, 27.811], [4.204, 7.352, 26.282], [0.791, 8.499, 21.498], [7.705, 8.783, 27.808], [2.551, 6.108, 23.572], [1.961, 4.324, 22.667], [0.707, 3.532, 27.811], [0.794, 1.658, 24.159], [5.957, 9.934, 27.384], [9.457, 8.462, 25.993], [0.703, 5.973, 27.761], [9.327, 0.518, 23.541], [7.606, 4.826, 23.747], [9.459, 5.935, 25.8], [2.726, 4.568, 19.194], [2.45, 5.94, 25.802], [4.206, 3.534, 27.81], [8.04, 2.082, 24.128], [9.302, 6.109, 23.645], [0.705, 7.346, 26.286], [6.643, 5.467, 17.74], [3.003, 1.04, 20.312], [6.602, 5.533, 13.121], [0.706, 8.782, 27.812], [7.705, 5.976, 27.752], [0.882, 4.681, 20.087], [2.455, 4.684, 27.384], [7.704, 2.098, 26.286], [9.501, 9.144, 18.73], [6.022, 2.861, 22.023], [0.706, 2.097, 26.285], [5.956, 3.217, 25.99], [3.922, 9.78, 23.937], [2.86, 1.932, 11.795], [1.359, 9.722, 17.653], [5.958, 0.691, 25.804], [9.456, 4.683, 27.384], [0.704, 0.723, 27.756], [9.185, 5.809, 12.912], [8.027, 9.593, 19.923], [4.23, 0.446, 21.716], [6.688, 9.166, 12.722], [1.093, 1.715, 16.538], [3.581, 3.144, 20.376], [6.45, 5.63, 21.571], [10.384, 1.177, 15.004], [7.245, 0.982, 16.663], [4.418, 4.952, 23.167], [7.789, 7.275, 24.147], [9.41, 0.351, 16.717], [3.032, 3.805, 17.393], [0.689, 1.934, 13.111], [2.486, 8.102, 12.993], [3.063, 2.883, 14.974], [0.728, 7.418, 17.43], [1.701, 10.439, 14.636], [4.354, 5.658, 19.615], [8.169, 4.595, 19.647], [2.281, 7.405, 22.086], [1.608, 10.06, 20.34], [10.342, 4.133, 12.362], [7.607, 10.111, 23.509], [8.423, 4.337, 17.233], [6.88, -0.317, 18.193], [10.771, 0.507, 18.536], [0.883, 10.262, 11.534], [2.434, 0.474, 23.69], [5.347, 1.949, 16.27], [9.571, 4.595, 22.042], [9.152, 1.064, 19.345], [7.863, 7.241, 19.859], [6.386, 5.75, 19.693], [5.126, 8.163, 14.582], [2.167, 1.862, 22.033], [2.202, 6.216, 17.97], [0.721, 9.758, 23.223], [6.942, 9.944, 15.286], [2.699, 5.267, 15.524], [9.352, 9.738, 21.411], [9.902, 3.325, 17.524], [3.303, 9.161, 14.541], [7.312, 2.621, 17.879], [2.035, 4.329, 12.898], [4.435, 5.392, 15.311], [9.786, 7.123, 21.89], [8.228, 2.218, 15.503], [3.366, 1.8, 16.49]]}, "run_times": ["melt and quench of 2 cells with the learned potential PET-MAD, 64 runs (192 atoms): 3,184 to 7,906 s each on 4 vCPUs (AMD EPYC, Intel Xeon).", "r²SCAN relaxation, 128 runs (192 atoms): 1,016 to 10,690 s each on 16 vCPUs (AMD EPYC, Intel Xeon).", "HSE06 single point, 4 runs (192 atoms): 844 to 1,442 s each on 16 vCPUs (AMD EPYC)."]}